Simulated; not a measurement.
{"title": "HF breaking the Ge–Ge back bond of (*Ge)₂GeF₂, with H₂O as the proton's relay, on Ge(111), with one H on each top Ge atom (after 1 HF)", "sort": "cleavage of a back bond", "process": "chemical etching, by neutral molecules or atoms in a vacuum, with no ions, light or solvent", "equation": "(*Ge)₂GeF₂ + HF(g) + H₂O(g) → (*Ge)GeF₃ + *GeH + H₂O(g)", "notation": "A star marks an atom that is bound to the rest of the solid, a dot a dangling bond, and (g) one molecule or atom in the gas.", "surface": "Ge(111), with one H on each top Ge atom. On the reacting Ge atom, F took the place of H. The surface had already been through (*Ge)₃GeF + HF(g) → (*Ge)₂GeF₂ + *GeH. Each earlier step gave the lowest such product that a search found, whatever its barrier.", "molecules": ["HF, hydrogen fluoride", "H₂O, water"], "series": [{"series": "A molecule breaks one of a surface atom's bonds (the etchant: HF; the surface: Ge(111), with one H on each top Ge atom; the site: 1; the bond: to *Ge (a back bond); the atom's end groups: F₂; the atom's bonds to the solid: 2; the earlier steps: 1 × HF)", "what_changes": "the proton's relay", "here": "H₂O"}, {"series": "A molecule breaks one of a surface atom's bonds (the etchant: HF; the proton's relay: H₂O; the atom's end groups: F₂; the atom's bonds to the solid: 2; the earlier steps: 1 × HF; the kind of bond: one to the solid)", "what_changes": "the surface and its site, and where an atom has unlike bonds the one that breaks", "here": "Ge(111), with one H on each top Ge atom; site 1; (*Ge)₂GeF₂; bond to *Ge (a back bond)"}, {"series": "A molecule breaks one of a surface atom's bonds (the etchant: HF; the proton's relay: H₂O; the surface: Ge(111), with one H on each top Ge atom; the site: 1; the atom's end groups at first: F; the kind of bond: one to the solid; the earlier steps' gas: HF)", "what_changes": "the number of earlier steps on that atom", "here": "1, (*Ge)₂GeF₂, bond to *Ge (a back bond)"}], "method": {"slab": "The slab was cut from the bulk crystal, with 3 bilayers and an H-capped back. The lowest bilayer and its H are held. For this record DFT relaxed all but the 27 held atoms of the slab's 74 (Ge₅₄H₁₈F₂), in a periodic cell of 12.00 by 12.00 Å at 120° (1.25 nm²) that is 27.5 Å high. The cell's sides and the held atoms' places were set beforehand, with our DFT code, another plane-wave PAW code.", "dft": "Plane-wave PAW DFT in VASP 6.6.1, with a cutoff of 500 eV, a 2×2 mesh of k-points shifted from Γ by 0.5 and 0.5 of a step, Gaussian smearing of 0.01 eV and a dipole correction. Each gas is one molecule in a box, at the same cutoff. The PAW datasets are VASP's F_GW_new, Ge_GW, Ge_d, H_GW and O_GW_new, whose projectors are applied in real space on slabs. Of an element's two, the one with the d shell as valence is for its atoms in the bonds that the search named, those that leave, those bound to N, O or F before the step, and a gas's. Structures were converged on r²SCAN+rVV10's own forces, to 0.045 eV/Å unless a doubt says otherwise, by our optimiser, in which a learned potential only chooses the next point. Each energy is then a single point from a fresh start, with its total moment held at a whole number. Where a closed shell on a slab had orbitals that polarise easily, or a narrow gap, a start with opposed moments was tried too, and a triplet if that won, if the gap was narrow or, in r²SCAN+rVV10, if one atom had filled and empty levels close together. A molecule with a small gap was tried at other total moments. Other methods began from r²SCAN+rVV10's moments, and on a slab kept an open shell's total. The lowest state is given, and that search can miss a lower one. The values in HSE06-D3(BJ), rev-vdW-DF2 and RPBE are such single points on r²SCAN+rVV10's structures, and not those methods' own minima or saddles. RPBE has no dispersion term, so can put a state that dispersion binds, as it does a large adsorbed molecule, far too high. The values on a finer k-mesh are single points on the same structures. Short launches in RPBE start each run, seed its spins, and print the charges of r²SCAN+rVV10's orbitals, which they then hold still. Their energies and forces, of which VASP can warn, aren't used. HSE06's exact exchange is on VASP's coarser grid (PRECFOCK = Fast), which by an estimate puts about 1% of such cases off by 0.02 to 0.05 eV, or over 10% of a small value.", "search": "Paths were searched with the potential PET-MAD (PET-MAD-S 1.6, learned from r²SCAN without spin), with D3(BJ) added. From 2 choices of reacting atoms it relaxed 154 poses with the bonds half made, tried to climb from 5 of them to saddles, and drove the bonds from 16 other starts, and found 12 paths, repeats included. 5 of the lowest paths were then tried in DFT. The record gives one that runs downhill from the gas if there is one, and otherwise the lowest, preferring those without side reactions. Each saddle has a negative curvature in DFT, and was followed down on both sides. A lower path, or another reaction altogether, may exist. Any barrier between the gas and the path's start wasn't searched for in DFT. Beside those counts, a second search from 24 new starts, with another learned potential, offered DFT two further paths. The path that is given came from it. The lowest product was also sought by a second search, from new starts.", "clusters": "A value “on a cluster” is the slab's in HSE06-D3(BJ), plus the named method's less HSE06-D3(BJ)'s on H15F3Ge6O, which is cut from each structure around the reacting atoms, with H on its 10 cut bonds. A gas is its own cluster. Those runs are PySCF's, all-electron and scalar-relativistic (X2C), with density fitting and no counterpoise correction. The functionals are in x2c-TZVPPall with added diffuse functions, and the VV10 and rVV10 terms are evaluated on densities that were converged without them. Whatever the cluster leaves out, such as most of a molecule's binding by dispersion, stays the hybrid's. As a test of the cut, the change from r²SCAN+rVV10 to HSE06-D3(BJ) in the barrier differs by 0.01 eV between cluster and slab, or 1% of that value. In six steps of deposition, ωB97M-V's values on a cluster lay a mean 0.07 eV (6%) from its values on the whole slab in our DFT code, mostly binding more, and 0.19 eV (25%) for one adsorption.", "zero_point_terms": "They are harmonic, from the vibrations of 15 atoms at and around the reacting bonds, with all the others held. DFT's are from central differences of 0.03 Å, which soften the turning of an X–H, so that a free H₂'s or HF's reads up to about 200i cm⁻¹. "}, "known_errors": ["Where 17 saddles from the same search were set against experiments, mostly for small molecules on silicon and metals, r²SCAN+rVV10's energy from the gas was off by 0.38 eV on average (70% of their mean size), and too low in 16. Against seven measured activation energies of eliminations from silanes, halodisilanes and germanes in the gas, r²SCAN+rVV10 with zero-point terms was off by 0.18 eV on average (8%), and missed our mark on the changes between like reactions (0.28 eV off, or about 100% of their mean size). On those molecules ωB97M-V (7%) and CCSD(T) (5%) met our marks. The highest step of one atom's removal didn't predict the measured activation energies of eight whole etches of Si and SiO₂, and missed our mark. Three of those, all by halogens or their atoms, had a stage for which no path to a stable product was found, and the other five were off by 0.8 eV on average (about 80%). These checks, and any counts of repeated searches, are from calculations in our DFT code, another code. The quickest 26 of 28 steps that were searched afresh in both codes had the same sort of outcome, though in one a search found only a part of the path. Their r²SCAN+rVV10 barriers and other energies differed by a mean 0.018 eV (under 2%), and by at most 0.05 eV but for two reaction energies (0.13 and 0.28 eV), whose searches probably found different products. The other 2 weren't compared.", "In a random 44 steps with a whole barrier, a harder search from another seed moved that by a mean 0.04 eV (3%), and lowered no highest saddle by over 0.05 eV, but in two it found only a barrier 0.3 or 0.5 eV (5 or 48%) higher. Of eight with a partial or stray path, it lowered one by 1.05 eV (75% of those barriers' mean). Of 11 with no barrier, it gave a saddle in one. ", "Energies are electronic ones, extrapolated to no smearing, with no zero-point, thermal or entropy terms and no spin–orbit coupling. They hold for this slab and coverage, and the slab's size wasn't varied for this case.", "A surface that earlier steps prepared may not be in its lowest form. "], "doubts": ["Some of these results are doubtful; see the notes after them."], "reacting_bonds": {"mechanism_searched": "The reacting Ge atom gains F, and the Ge atom from which it parts gains H. The proton goes by way of H₂O, which takes it and gives up one of its own.", "site_and_mechanism": "by a relay", "bonds_to_form": ["Ge46–F75", "O77–H76", "Ge40–H78"], "bonds_to_break": ["F75–H76", "O77–H78", "Ge46–Ge40"]}, "outcome": "One saddle was found on the path.", "values": [{"quantity": "barrier", "definition": "The energy of the saddle less that of the adsorbed complex. The path itself starts 0.06 eV above the latter, and no barrier between those two was calculated.", "eV": {"r²SCAN+rVV10": 1.83, "HSE06-D3(BJ)": 2.16, "rev-vdW-DF2": 1.84, "RPBE": 2.22, "ωB97M-V on a cluster": 2.23, "r²SCAN+rVV10 on a finer k-mesh": 1.84}, "agreement": "The slab's 3 methods with dispersion span 0.33 eV, or 18% of r²SCAN+rVV10's value.", "zero_point_term_to_add_eV": {"r²SCAN+rVV10": -0.1}}, {"quantity": "saddle's energy from the gas", "definition": "The energy of the saddle less that of the reactants apart. It's negative where the saddle lies below the gas's level.", "eV": {"r²SCAN+rVV10": 0.83, "HSE06-D3(BJ)": 1.24, "rev-vdW-DF2": 0.91, "RPBE": 1.78, "ωB97M-V on a cluster": 1.34, "r²SCAN+rVV10 on a finer k-mesh": 0.83}, "agreement": "The slab's 3 methods with dispersion agree on the sign, and span 0.41 eV, or 49% of r²SCAN+rVV10's value. RPBE, without dispersion, has the same sign as r²SCAN+rVV10.", "zero_point_term_to_add_eV": {"r²SCAN+rVV10": 0.07}}, {"quantity": "reverse barrier", "definition": "The energy of the saddle less that of the path's end.", "eV": {"r²SCAN+rVV10": 1.19, "HSE06-D3(BJ)": 1.39, "rev-vdW-DF2": 1.11, "RPBE": 1.42, "ωB97M-V on a cluster": 1.62, "r²SCAN+rVV10 on a finer k-mesh": 1.21}, "agreement": "The slab's 3 methods with dispersion span 0.28 eV, or 24% of r²SCAN+rVV10's value.", "zero_point_term_to_add_eV": {"r²SCAN+rVV10": -0.01}}, {"quantity": "adsorption energy", "definition": "The energy of the adsorbed complex less that of the reactants apart. It's negative where the gas binds, before it reacts. Only places near the reacting sites were searched.", "eV": {"r²SCAN+rVV10": -1.0, "HSE06-D3(BJ)": -0.92, "rev-vdW-DF2": -0.93, "RPBE": -0.44, "ωB97M-V on a cluster": -0.88, "r²SCAN+rVV10 on a finer k-mesh": -1.01}, "agreement": "The slab's 3 methods with dispersion agree on the sign, and span 0.08 eV, or 8% of r²SCAN+rVV10's value. RPBE, without dispersion, has the same sign as r²SCAN+rVV10.", "zero_point_term_to_add_eV": {"r²SCAN+rVV10": 0.17}}, {"quantity": "reaction energy", "definition": "The energy of the products apart less that of the reactants apart. It's negative where the step releases energy. The surface after was relaxed from this path's end, and may not be in its lowest form.", "eV": {"r²SCAN+rVV10": -0.1, "HSE06-D3(BJ)": 0.06, "rev-vdW-DF2": 0.01, "RPBE": 0.25, "ωB97M-V on a cluster": -0.1, "r²SCAN+rVV10 on a finer k-mesh": -0.12}, "agreement": "The slab's 3 methods with dispersion disagree on the sign, and span 0.16 eV. RPBE, without dispersion, has the opposite sign to r²SCAN+rVV10.", "zero_point_term_to_add_eV": {"r²SCAN+rVV10": 0.01}}, {"quantity": "reaction energy before anything leaves", "definition": "The energy of the path's end less that of the reactants apart.", "eV": {"r²SCAN+rVV10": -0.36, "HSE06-D3(BJ)": -0.14, "rev-vdW-DF2": -0.2, "RPBE": 0.36, "ωB97M-V on a cluster": -0.28, "r²SCAN+rVV10 on a finer k-mesh": -0.38}, "agreement": "The slab's 3 methods with dispersion agree on the sign, and span 0.22 eV, or 61% of r²SCAN+rVV10's value. RPBE, without dispersion, has the opposite sign to r²SCAN+rVV10.", "zero_point_term_to_add_eV": {"r²SCAN+rVV10": 0.08}}, {"quantity": "desorption energy of what leaves", "definition": "The energy of the products apart less that of the path's end. It includes the surface's relaxation afterwards, and no barrier to it was searched for.", "eV": {"r²SCAN+rVV10": 0.27, "HSE06-D3(BJ)": 0.2, "rev-vdW-DF2": 0.22, "RPBE": -0.11, "ωB97M-V on a cluster": 0.18, "r²SCAN+rVV10 on a finer k-mesh": 0.26}, "agreement": "The slab's 3 methods with dispersion agree on the sign, and span 0.07 eV, or 26% of r²SCAN+rVV10's value. RPBE, without dispersion, has the opposite sign to r²SCAN+rVV10.", "zero_point_term_to_add_eV": {"r²SCAN+rVV10": -0.06}}], "rate_constants": {"about": "log₁₀ of rates in s⁻¹ over one saddle at one site, by harmonic transition-state theory. Each takes its method's energies, and r²SCAN+rVV10's quantum vibrations of the atoms that the zero-point terms cover, with those under 50 cm⁻¹ raised to that. The spread is that of the methods with dispersion. It isn't the whole error, since tunnelling, other paths, anharmonic motion and the other atoms' entropy are left out. None is given where a barrier is too low for the theory, or from a molecule that the method binds by under 3kT. They haven't been checked against measurements, and aren't rates of growth or etching.", "tables": [{"of": "From the adsorbed complex over the saddle. The molecule can desorb instead, so this doesn't rank gases by how readily they react.", "rates": [{"celsius": 25, "log10_per_second": {"r²SCAN+rVV10": -17.7, "HSE06-D3(BJ)": -23.3, "rev-vdW-DF2": -17.9, "RPBE": -24.3, "ωB97M-V on a cluster": -24.4}, "spread_in_decades": 6.7}, {"celsius": 250, "log10_per_second": {"r²SCAN+rVV10": -5.3, "HSE06-D3(BJ)": -8.4, "rev-vdW-DF2": -5.4, "RPBE": -9.0, "ωB97M-V on a cluster": -9.1}, "spread_in_decades": 3.8}, {"celsius": 600, "log10_per_second": {"r²SCAN+rVV10": 1.4, "HSE06-D3(BJ)": -0.5, "rev-vdW-DF2": 1.3, "RPBE": -0.9, "ωB97M-V on a cluster": -0.9}, "spread_in_decades": 2.3}]}, {"of": "Backwards from the path's end over the saddle. The molecule can desorb instead, so this doesn't rank gases by how readily they react.", "rates": [{"celsius": 25, "log10_per_second": {"r²SCAN+rVV10": -8.9, "HSE06-D3(BJ)": -12.1, "rev-vdW-DF2": -7.5, "RPBE": null, "ωB97M-V on a cluster": -16.1}, "spread_in_decades": 8.6}, {"celsius": 250, "log10_per_second": {"r²SCAN+rVV10": -0.5, "HSE06-D3(BJ)": null, "rev-vdW-DF2": 0.3, "RPBE": null, "ωB97M-V on a cluster": null}}]}]}, "notes": ["A separate search over sites and conformers found no product of this equation alone that lies more than 0.05 eV below this path's."], "states": {"about": "All of these are r²SCAN+rVV10's, unless a key names another method. An atom's number is its place in the cell, and a bonded neighbour is any atom within about 1.3 times the sum of the covalent radii, which at a saddle can be a mere contact. Energies count from the surface before the step, with any arriving gas far away. An imaginary wavenumber is from DFT's curvature along a direction that the optimiser's model gave, so its size is roughly a lower limit. Stiff vibrations are the harmonic ones above 1300 cm⁻¹, of the atoms around the reacting bonds alone. A slab's gap and edges are those of the whole thin slab at its k-points, surface states and underside included, so they aren't the material's own. Those points omit Γ, so they can overstate even the slab's gap, and serve only to compare states. Where a molecule has no bound empty level, its LUMO is a state of its box. The dipole is the whole cell's, and is positive where its positive end is on top. Bader's charges are left out where their basins were doubtful, and on a slab with covalent bonds between like atoms, where their signs can mislead. Hirshfeld's are on another scale, and are usually several times smaller. ", "in_order": [{"state": "the surface before the step", "is": "a minimum", "lengths_Å": {"Ge46–Ge40": 2.45}, "stiff_vibrations_per_cm": [2083, 2105], "bonded_neighbours_Å": {"Ge40": "Ge49 2.43, Ge50 2.44, Ge46 2.45, Ge31 2.47", "Ge46": "F73 1.76, F72 1.78, Ge40 2.45, Ge37 2.45"}, "hirshfeld_charges_e": {"Ge40": 0.01, "Ge46": 0.32}, "gap_eV": {"r²SCAN+rVV10": 1.55, "HSE06-D3(BJ)": 1.89}, "band_edges_from_the_vacuum_eV": {"r²SCAN+rVV10": {"highest_filled": -5.2, "lowest_empty": -3.65}, "HSE06-D3(BJ)": {"highest_filled": -5.38, "lowest_empty": -3.49}}, "dipole_e_Å": -0.34}, {"state": "the first arriving gas", "is": "a molecule of HF", "lengths_Å": {"F75–H76": 0.92}, "stiff_vibrations_per_cm": [4055], "bonded_neighbours_Å": {"F75": "H76 0.92", "H76": "F75 0.92"}, "hirshfeld_charges_e": {"F75": -0.22, "H76": 0.22}, "homo_lumo_gap_eV": {"r²SCAN+rVV10": 9.72, "HSE06-D3(BJ)": 10.73}}, {"state": "the second arriving gas", "is": "a molecule of H₂O", "lengths_Å": {"O77–H78": 0.96}, "stiff_vibrations_per_cm": [1629, 3778, 3882], "bonded_neighbours_Å": {"O77": "H78 0.96, H79 0.96", "H78": "O77 0.96"}, "hirshfeld_charges_e": {"O77": -0.31, "H78": 0.15}, "homo_lumo_gap_eV": {"r²SCAN+rVV10": 7.19, "HSE06-D3(BJ)": 7.95}}, {"state": "the adsorbed complex", "is": "a minimum off the path, the lowest that was found with the gas whole, which may lie at another site", "energy_eV": -1.0, "lengths_Å": {"O77–H76": 1.55, "F75–H76": 0.97, "O77–H78": 0.96, "H79–F73": 1.74, "O77–F73": 2.71}, "stiff_vibrations_per_cm": [1649, 2098, 2112, 3118, 3557, 3832], "bonded_neighbours_Å": {"F73": "Ge46 1.80", "F75": "H76 0.97", "H76": "F75 0.97", "O77": "H78 0.96, H79 0.98", "H78": "O77 0.96", "H79": "O77 0.98"}, "hirshfeld_charges_e": {"F73": -0.2, "F75": -0.23, "H76": 0.11, "O77": -0.22, "H78": 0.18, "H79": 0.12}, "gap_eV": {"r²SCAN+rVV10": 1.55, "HSE06-D3(BJ)": 1.88}, "dipole_e_Å": -0.31}, {"state": "the path's start", "is": "a minimum", "energy_eV": -0.95, "lengths_Å": {"Ge46–F75": 4.17, "O77–H76": 1.57, "Ge40–H78": 4.51, "F75–H76": 0.97, "O77–H78": 0.96, "Ge46–Ge40": 2.45}}, {"state": "the saddle", "is": "a saddle", "energy_eV": 0.83, "lengths_Å": {"Ge46–F75": 1.8, "O77–H76": 0.97, "Ge40–H78": 1.76, "F75–H76": 1.95, "O77–H78": 1.36, "Ge46–Ge40": 3.18}, "angles_deg": {"H76–F75–Ge46": 108, "Ge40–Ge46–F75": 82, "F75–H76–O77": 120, "H78–O77–H76": 95, "O77–H78–Ge40": 152, "Ge46–Ge40–H78": 48}, "imaginary_wavenumber_per_cm": 998, "stiff_vibrations_per_cm": [1313, 1648, 2062, 2072, 3408, 3646], "bonded_neighbours_Å": {"Ge40": "H78 1.76, Ge50 2.43, Ge49 2.44, Ge31 2.51", "Ge46": "F73 1.77, F75 1.80, F72 1.81, Ge37 2.50", "F75": "Ge46 1.80", "H76": "O77 0.97", "O77": "H76 0.97, H79 0.99", "H78": "Ge40 1.76"}, "hirshfeld_charges_e": {"Ge40": -0.01, "Ge46": 0.4, "F75": -0.22, "H76": 0.17, "O77": -0.15, "H78": 0.03}, "gap_eV": {"r²SCAN+rVV10": 1.31, "HSE06-D3(BJ)": 1.69}, "dipole_e_Å": -0.17}, {"state": "the path's end", "is": "a minimum", "energy_eV": -0.36, "lengths_Å": {"Ge46–F75": 1.76, "O77–H76": 0.96, "Ge40–H78": 1.53, "F75–H76": 2.13, "O77–H78": 3.64, "Ge46–Ge40": 3.64}, "stiff_vibrations_per_cm": [1658, 2067, 2119, 2130, 3746, 3819], "bonded_neighbours_Å": {"Ge40": "H78 1.53, Ge50 2.41, Ge49 2.42, Ge31 2.44", "Ge46": "F73 1.75, F72 1.76, F75 1.76, Ge37 2.51", "F75": "Ge46 1.76", "H76": "O77 0.96", "O77": "H76 0.96, H79 0.97", "H78": "Ge40 1.53"}, "hirshfeld_charges_e": {"Ge40": 0.06, "Ge46": 0.47, "F75": -0.2, "H76": 0.12, "O77": -0.3, "H78": -0.08}, "gap_eV": {"r²SCAN+rVV10": 1.43, "HSE06-D3(BJ)": 1.82}, "dipole_e_Å": -0.54}, {"state": "the surface after the step", "is": "a minimum", "lengths_Å": {"Ge46–F75": 1.74, "Ge40–H78": 1.52, "Ge46–Ge40": 3.82}, "stiff_vibrations_per_cm": [2088, 2098, 2135], "bonded_neighbours_Å": {"Ge40": "H78 1.52, Ge31 2.40, Ge50 2.41, Ge49 2.42", "Ge46": "F72 1.74, F75 1.74, F73 1.74, Ge37 2.48", "F75": "Ge46 1.74", "H78": "Ge40 1.52"}, "hirshfeld_charges_e": {"Ge40": 0.04, "Ge46": 0.47, "F75": -0.21, "H78": -0.08}, "gap_eV": {"r²SCAN+rVV10": 1.48, "HSE06-D3(BJ)": 1.85}, "band_edges_from_the_vacuum_eV": {"r²SCAN+rVV10": {"highest_filled": -5.45, "lowest_empty": -3.96}, "HSE06-D3(BJ)": {"highest_filled": -5.64, "lowest_empty": -3.79}}, "dipole_e_Å": -0.5}, {"state": "the leaving gas", "is": "a molecule of H₂O", "lengths_Å": {"O77–H76": 0.96}, "stiff_vibrations_per_cm": [1630, 3779, 3882], "bonded_neighbours_Å": {"H76": "O77 0.96", "O77": "H79 0.96, H76 0.96"}, "hirshfeld_charges_e": {"H76": 0.15, "O77": -0.31}, "homo_lumo_gap_eV": {"r²SCAN+rVV10": 7.19, "HSE06-D3(BJ)": 7.96}}]}, "structures": {"about": "Positions in Å of the reacting groups and the atoms that hold them, with the vacuum along +z. The minima and saddles are r²SCAN+rVV10's. The slab is periodic in its plane, so two bonded atoms may be printed a cell apart.", "the path's start": "Ge31 5.97 8.07 11.68; Ge37 1.92 8.19 14.12; Ge40 6.09 8.18 14.15; Ge46 3.99 7.57 15.26; Ge49 8.06 6.98 14.91; Ge50 6.05 10.51 14.87; F72 4.02 8.77 16.63; F73 3.93 6.23 16.41; F75 6.68 5.41 17.60; H76 6.22 6.19 17.94; O77 5.60 7.51 18.51; H78 6.24 8.20 18.65; H79 4.92 7.90 17.94", "the saddle": "Ge31 5.93 8.05 11.74; Ge37 1.91 8.19 14.13; Ge40 5.97 8.16 14.25; Ge46 3.41 7.07 15.79; Ge49 8.05 7.01 14.81; Ge50 6.09 10.52 14.80; F72 3.41 8.29 17.13; F73 2.15 6.02 16.46; F75 4.65 6.02 16.57; H76 5.92 7.19 17.49; O77 5.94 8.14 17.28; H78 5.61 7.99 15.97; H79 5.04 8.44 17.56", "the path's end": "Ge31 6.02 8.10 11.62; Ge37 1.85 8.16 14.20; Ge40 6.10 8.25 14.06; Ge46 3.24 7.21 16.06; Ge49 7.97 6.94 14.86; Ge50 6.01 10.52 14.87; F72 3.49 8.55 17.16; F73 2.13 6.18 16.93; F75 4.68 6.30 16.50; H76 6.12 7.43 17.60; O77 6.34 8.36 17.70; H78 4.75 7.67 14.50; H79 5.47 8.76 17.82"}, "notes_on_the_results": {"doubts": ["Another proposed path, which might be lower, came to nothing in DFT. It reacted in another way first."]}, "run_times": ["search for the lowest product with the learned potential PET-MAD and D3(BJ), 3 runs (74 to 79 atoms): 107 to 176 s each on 16 vCPUs (AMD EPYC, Intel Xeon).", "relaxations with the learned potential PET-MAD and D3(BJ) (74 atoms): 155 s on 8 vCPUs (AMD EPYC).", "search for the step's paths with the learned potential PET-MAD and D3(BJ) (79 atoms): 2,349 s on 16 vCPUs (Intel Xeon).", "starts for a second search with the learned potential PET-MAD and D3(BJ) (79 atoms): 193 s on 8 vCPUs (AMD EPYC).", "searches for saddles and their ends with a learned potential, and not DFT (79 atoms): 130 s on one shared H100.", "single points on a second search's paths with the learned potential PET-MAD and D3(BJ) (79 atoms): 82 s on 4 vCPUs (AMD EPYC).", "first guesses at the step's saddles with the learned potential PET-MAD and D3(BJ) (76 atoms): 196 s on 16 vCPUs (AMD EPYC).", "relaxations with a learned potential, and not DFT (76 atoms): 41 s on one shared H100.", "checks of the proposed structures with the learned potential PET-MAD and D3(BJ) (76 atoms): 23 s on 8 vCPUs (AMD EPYC).", "single points of a molecule or a capped cluster in HSE06-D3(BJ), ωB97M-V, r²SCAN+rVV10, in a triple-zeta basis, in PySCF, 5 runs (20 to 25 atoms): 141 to 320 s each on 16 vCPUs (AMD EPYC).", "single points of a molecule or a capped cluster in HSE06-D3(BJ), ωB97M-V, r²SCAN+rVV10, in a triple-zeta basis, in PySCF, 3 runs (2 to 3 atoms): 9 to 12 s each on 8 vCPUs (AMD EPYC)."]}